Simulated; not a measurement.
{"formula": "Cu3TiBr2F6", "space_group": "C2/m", "property": "relaxed structure and formation energy", "method": {"name": "r²SCAN+U (U = 1.4 eV on Ti)", "program": "dft", "known_error": "On oxides and halides with a U in our tests, it missed measured formation enthalpies by 0.03 eV per atom and volumes by 1% on average. Its competing phases and elements may have used any of our builds. Put on one zero, their energies agreed within 0.13 meV per atom in nine of ten, but about one magnetic run in fifty ended in another state."}, "notes": ["DFT took every step of the relaxation. No distortion of lower symmetry was looked for, except any that an order of spins or orbitals brings, so the crystal may be unstable against one.", "The hull is built from a list of measured and predicted phases of these elements, in the same method. Most of those were relaxed by a learned potential and then loosely by DFT, which in a few left the potential's cell as it was.", "The energies of the metals with a U, and of O₂, F₂ and Cl₂, each have a shift that is fitted to measured formation enthalpies.", "In our tests on fluorides of Cr and Co, the method favoured the metal's higher valence by about 0.2 eV per metal atom, which bears on the energy above the hull.", "The states at the Fermi level are averaged over about 0.1 eV.", "A label such as Cu1 counts that element's sites, in the structure's order.", "The formation energy is relative to fcc Cu, Ti's fitted energy, solid Br₂ and F₂'s fitted energy.", "Our list of phases has no other structure of this formula, so none was compared.", "r²SCAN binds monovalent Cu in halides too weakly against divalent Cu and the metal, by 0.3 to 0.5 eV for each Cu atom in our tests against measurement. So it makes the real CuCl, CuBr and CuI unstable, and halides with less Cu too stable.", "r²SCAN+U can choose the wrong magnetic order, or give one to a crystal that really has none."], "caution": "Some of these results are doubtful; see the notes after them.", "structure": {"cell": {"a": 15.84, "b": 5.407, "c": 5.224, "beta": 100.9}, "sites": [["Cu", "2a", 0, 0, 0], ["Cu", "4f", 0.25, 0.25, 0.5], ["Ti", "2d", 0, 0.5, 0.5], ["Br", "4i", 0.1867, 0, 0.1661], ["F", "4i", 0.3858, 0, 0.5301], ["F", "8j", 0.0237, 0.2519, 0.7595]], "relaxed_in": "r²SCAN+U (U = 1.4 eV on Ti)", "before_relaxation": {"source": "a calculated one from the Alexandria database", "space_group": "C2/m", "cell": {"a": 15.223, "b": 5.586, "c": 5.087, "beta": 96.54}, "sites": [["Cu", "2a", 0, 0, 0], ["Cu", "4f", 0.25, 0.25, 0.5], ["Ti", "2d", 0, 0.5, 0.5], ["Br", "4i", 0.1932, 0, 0.1654], ["F", "4i", 0.385, 0, 0.5952], ["F", "8j", 0.0333, 0.2552, 0.7549]]}}, "values": {"formation_energy_eV_per_atom": -2.042, "energy_above_hull_meV_per_atom": 53, "band_gap_eV": 0.0, "states_at_fermi_level_per_eV_per_atom": 0.3, "unenhanced_sommerfeld_coefficient_mJ_per_K2_per_mol_of_atoms": 0.7, "density_g_per_cm3": 3.87, "volume_Å3_per_atom": 18.31, "magnetic_order": "ferromagnetic", "kind_of_order_is_decided_in_this_method": false, "net_moment_μB_per_formula_unit": 1.0, "dimensions_of_bonding": 3, "is_polar": false, "nearest_neighbours_Å": {"Ti–F": 1.84, "Cu–F": 1.94, "Cu–Br": 2.28}, "neighbours": {"Cu1": "4 F at 1.94 Å and 2 Br at 2.92 Å [CuF₄Br₂ octahedron, angles 83 to 97°]", "Cu2": "2 Br at 2.28 Å (180° apart), 2 F at 2.52 Å and 2 Cu at 2.70 Å", "Ti": "6 F (2 at 1.84 and 4 at 1.89 Å) [TiF₆ octahedron]", "Br": "3 Cu (2 at 2.28 and 1 at 2.92 Å, the nearest two 73° apart)", "F1": "1 Ti at 1.84 Å and 2 Cu at 2.52 Å", "F2": "1 Ti at 1.89 Å and 1 Cu at 1.94 Å (Ti–F–Cu 158°)"}, "shortest_distances_of_other_pairs_Å": {"Cu–Ti": 3.76}, "lowest_mixture_of_other_formulas": [{"formula": "CuTiF6", "space_group": "P-1", "share_of_atoms": 0.667, "formation_energy_eV_per_atom": -2.954, "structure_is_from": "the Materials Project"}, {"formula": "Cu3Br4", "space_group": "P-43m", "share_of_atoms": 0.292, "formation_energy_eV_per_atom": -0.432, "structure_is_from": "OQMD"}, {"formula": "Cu", "share_of_atoms": 0.042}], "energy_above_that_mixture_meV_per_atom": 53}, "notes_on_the_results": {"notes": ["Through its 2 Br and 4 F, Cu1 shares corners with 4 Cu (Cu–Br–Cu 120°) and 4 Ti. Through its 2 Br and 2 F, Cu2 shares edges with 2 Cu, and corners with 2 Cu (Cu–Br–Cu 120°) and 2 Ti. Through its 6 F, Ti shares corners with 8 Cu.", "Started from a learned potential's guess instead, DFT relaxes the crystal into another form, which isn't clearly lower.", "The magnetic order is undecided, since the lowest states are too close to rank with confidence.", "Occupations of the d shells' natural orbitals, out of 1 for each spin, with U = 1.4 eV on Ti: Ti, 0.26, 0.24, 0.17, 0.16, 0.14 in both spins.", "Its Fermi level lies about 0.3 eV below a gap of about 1.3 eV, with 1 hole between them for every 12 atoms.", "The crystal comes out as a metal with its U, which suits insulators: a U favours moments, and an order of charges or orbitals that would open a gap can be missed."]}, "run_times": {"relaxation_and_ground_state": ["The learned potential PET-MAD, first guess at the structure, which DFT may not use (12 atoms): 12 s on 4 vCPUs (Intel Xeon).", "r²SCAN+U single point, 4 runs (12 atoms): from 17 s (144 k-points, light settings) to 31 s (48 k-points, spin-polarised) on 4 vCPUs (Intel Xeon), summing to 93 s.", "r²SCAN+U single point, 36 runs (spin-polarised): from 10 s (12 atoms, 144 k-points, light settings) to 4.1 min (48 atoms, 120 k-points) on 16 vCPUs (Intel Xeon), summing to 24 min.", "r²SCAN+U relaxation, 4 runs (12 atoms, spin-polarised): from 23 s (75 k-points, 7 steps) to 56 s (216 k-points, 8 steps) on 16 vCPUs (Intel Xeon), summing to 2.5 min.", "r²SCAN+U single point with band energies, 2 runs (12 atoms, 480 k-points, spin-polarised): 48 s (bands at 41 k-points) and 56 s (bands at 300 k-points) on 16 vCPUs (Intel Xeon).", "Together these used 7.6 vCPU-hours."]}}